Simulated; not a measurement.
{"formula": "ZrRuGa5", "space_group": "P4/mmm", "property": "electric field gradients and quadrupole couplings", "method": {"name": "r²SCAN", "program": "dft", "known_error": "In our tests on 74 crystals, 83 quadrupole couplings of various elements lay typically 10% from the measured ones, and within 25% four times in five, though small ones can be far off."}, "notes": ["The gradients are for atoms at rest. Vzz is the tensor's principal value of largest size. A coupling is the size of eQVzz/h, for the isotope's tabulated quadrupole moment Q (Stone, IAEA, INDC(NDS)-0833, 2021). A site's number counts its element's sites in the structure's order."], "caution": "Some of these results are doubtful; see the notes after them.", "structure": {"cell": {"a": 4.183, "c": 6.746}, "sites": [["Zr", "1a", 0, 0, 0], ["Ru", "1b", 0, 0, 0.5], ["Ga", "1c", 0.5, 0.5, 0], ["Ga", "4i", 0, 0.5, 0.299]], "relaxed_in": "r²SCAN", "starting_structure": "a calculated one from the Alexandria database"}, "values": {"sites": {"Zr": {"Vzz_1e21_V_per_m2": -4.25, "asymmetry": 0.0, "isotope": "91Zr", "quadrupole_coupling_size_MHz": 18.1, "highest_NQR_line_MHz": 5.43}, "Ru": {"Vzz_1e21_V_per_m2": 1.29, "asymmetry": 0.0, "isotope": "101Ru", "quadrupole_coupling_size_MHz": 14.3, "highest_NQR_line_MHz": 4.3}, "Ga1": {"Vzz_1e21_V_per_m2": 4.77, "asymmetry": 0.0, "Vzz_axis": "along c", "isotope": "69Ga", "quadrupole_coupling_size_MHz": 19.7, "highest_NQR_line_MHz": 9.85}, "Ga2": {"Vzz_1e21_V_per_m2": 13.2, "asymmetry": 0.62, "Vzz_axis": "at right angles to c", "isotope": "69Ga", "quadrupole_coupling_size_MHz": 54.7, "highest_NQR_line_MHz": 29.1}}}, "ground_state": {"method": "r²SCAN", "program": "dft", "energy_above_hull_meV_per_atom": 32, "magnetic_order": "none"}, "notes_on_the_results": {"notes": ["By Löwdin's projections, Ga1's p orbital along the axis of Vzz holds 0.65 electrons, and the two across it 0.75 each on average; Ga2's p orbital along the axis of Vzz holds 0.52 electrons, and the two across it 0.76 each on average. These counts move charge from anions to cations, so they compare only between sites with like neighbours, and to about 0.03 electron. In our tests such counts followed large changes of a gradient, but not always those of about 10%.", "At Zr and Ru, a coarser mesh of k-points may change the gradient by up to a quarter, or by 0.04 × 10²¹ V/m² where it is small."]}, "run_times": {"this_property": ["r²SCAN single point with electric field gradients (7 atoms, 3,200 k-points): 14 s on 16 vCPUs (AMD EPYC).", "r²SCAN single point with electric field gradients (7 atoms, 1,536 k-points): 23 s on 4 vCPUs (AMD EPYC).", "r²SCAN single point (7 atoms, 720 k-points): 18 s on 4 vCPUs (AMD EPYC).", "Together these used 6.5 vCPU-minutes."]}}